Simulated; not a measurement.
{"formula": "Gd3Sb5O12", "space_group": "I-43m", "property": "Bader charges", "method": {"name": "r²SCAN, with Bader's analysis of the density", "program": "our DFT code", "known_error": "In our tests on over 100 crystals, our DFT code's and VASP's mean charges of an element differed by 0.01 e in the median, and by about 0.3 e at most, in perchlorates, where our DFT code's match a calculation with all the electrons."}, "notes": ["A Bader charge is not an oxidation state: in a salt it's usually smaller, and in an alloy it also counts how the atoms share the space.", "Our own script averages the atoms' charges, and gives any maximum of the density on a bond between two like atoms of a non-metal or metalloid to those atoms.", "The values leave out spin–orbit coupling.", "The remaining notes are on the crystal's structure and ground state.", "The gap in r²SCAN is typically 20 to 30% too narrow, by our tests.", "r²SCAN can choose the wrong magnetic order, or give one to a crystal that really has none."], "caution": "The crystal's structure or ground state is in some doubt; see the notes after the results.", "values": {"mean_charges_e": {"Gd": 2.21, "Sb": 1.9, "O": -1.34}, "mean_basin_volumes_Å3": {"Gd": 14.4, "Sb": 22.0, "O": 14.1}}, "structure": {"cell": {"a": 10.886}, "sites": [["Gd", "12d", 0.25, 0.5, 0], ["Sb", "8c", 0.244, 0.244, 0.244], ["Sb", "12e", 0.2817, 0, 0], ["O", "24g", 0.0991, 0.0991, 0.3947], ["O", "24g", 0.1389, 0.1389, 0.6628]], "relaxed_in": "r²SCAN", "starting_structure": "a measured one from the Crystallography Open Database"}, "ground_state": {"method": "r²SCAN", "program": "our DFT code", "energy_above_hull_meV_per_atom": 0, "magnetic_order": "ferrimagnetic", "kind_of_order_is_decided_in_this_method": false}, "notes_on_the_results": {"notes": ["The remaining notes are on the crystal's structure and ground state.", "The magnetic order is undecided, since the lowest states are too close to rank with confidence."]}, "run_times": {"this_property": ["Our DFT code, r²SCAN single point with Bader charges (40 atoms, 4×4×4 k-mesh, spin-polarised): 2.5 min on 16 vCPUs (AMD EPYC)."]}}